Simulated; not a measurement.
{"formula": "NpOCl4", "space_group": "I4/m", "property": "Mössbauer parameters", "of": {"nucleus": "237Np"}, "method": {"name": "r²SCAN+rVV10", "program": "dft", "known_error": "In our tests its isomer shifts missed 6 measured ones by 6 mm/s on average, of a range of 92."}, "notes": ["The parameters are for atoms at rest. They are calculated with harder PAW data than usual. Velocities are for the γ ray of 59.54 keV. The coupling is eQVzz, for the ground level's tabulated quadrupole moment Q of +3886 mb (Stone, IAEA, INDC(NDS)-0833, 2021).", "The isomer shift is against NpAl₂, from the density at the nucleus by a straight line that is fitted to the measured shifts of 6 sites. So few sites, of which only one is in a metal, make the known error itself unsure. The one of Np(VI) was missed by 16 mm/s when it was left out of the fit. We haven't compared this nucleus's calculated couplings with measured ones.", "Spin–orbit coupling is left out, which can move the gradients at and beside Np. In our tests it moved some heavy elements' by next to nothing, and Bi's in Bi₂Se₃ by over half.", "The gradients are those of the magnetic state, whose order, uneven filling of the orbitals or slight distortion can give a site a gradient or an asymmetry that the structure's symmetry forbids.", "The remaining notes are on the crystal's structure and ground state.", "A partly filled 5f shell has several states in r²SCAN, and a calculation can end in one that is up to 0.1 eV per atom above the lowest, with another gap and another ranking of the magnetic orders.", "The ground state's moments on neptunium are the spins alone, without the orbital moments that spin–orbit coupling brings. The real moments on neptunium, and their order, may be quite different, or they may vanish.", "r²SCAN puts the filled 5f levels of neptunium too high and the empty ones too low, so the real gap may be much wider than r²SCAN's, as it was by 1.5 to 2 eV in our tests of three dioxides.", "With spin–orbit coupling a gap in r²SCAN+rVV10 is usually too narrow, so it needn't be nearer the real one than the gap without.", "r²SCAN+rVV10 can choose the wrong magnetic order, or give one to a crystal that really has none."], "caution": "The crystal's structure or ground state is in some doubt; see the notes after the results.", "structure": {"cell": {"a": 8.758, "c": 4.047}, "sites": [["Np", "2a", 0, 0, 0], ["O", "2b", 0, 0, 0.5], ["Cl", "8h", 0.0727, 0.2708, 0]], "relaxed_in": "r²SCAN+rVV10", "starting_structure": "a calculated one, made by putting other elements into a structure from the Materials Project or the Crystallography Open Database and relaxing it with the learned potential PET-OMat"}, "values": {"sites": {"Np": {"isomer_shift_mm_per_s": -50, "quadrupole_coupling_mm_per_s": null}}}, "ground_state": {"method": "r²SCAN+rVV10", "program": "dft", "energy_above_hull_meV_per_atom": 25, "magnetic_order": "antiferromagnetic"}, "notes_on_the_results": {"notes": ["At Np the calculation gives a quadrupole coupling eQVzz of −21.24 mm/s, from Vzz = −10.9 along c (towards a neighbouring O) and η = 0.00, with Vzz in 10²¹ V/m².", "No quadrupole coupling is given as a value, since the f shell may be partly filled, and this calculation can't be relied on for which of its orbitals are filled.", "No hyperfine field is given, since at Np it usually comes mostly from the 5f electrons' orbital moment, which needs spin–orbit coupling.", "The remaining notes are on the crystal's structure and ground state.", "The crystal's relaxation moved far from the starting structure."]}, "run_times": {"this_property": ["r²SCAN+rVV10 single point with electric field gradients (12 atoms, 180 k-points, spin-polarised, 800 eV cutoff): 3.2 min on 16 vCPUs (Intel Xeon)."]}}